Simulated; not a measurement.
{"material": "amorphous SiO₂/largely crystalline HfO₂ with an oxide layer of 75% Sr and 25% Ta", "family": "dipole layers between amorphous silica and largely crystalline hafnia", "design": {"dopant": "Sr", "codopant": "Ta", "share": 25}, "added_cations_1e14_per_cm2": {"Sr": 5.44, "Ta": 1.81}, "method": "Learned potentials made this structure. NEP89 quenched the two films, and PET-MAD relaxed them, and then, with every mass set to 25 u, melted the middle of the stack at 5000 K, held it at 3200 K for 4.5 ps, cooled it to 1400 K in 9 ps and then to 100 K, and relaxed it. r²SCAN at 500 eV (PAW, Γ point, dipole correction) then relaxed it for up to 12 steps, towards 0.12 eV/Å. Atoms tagged 0 stayed where the potentials put them, and those tagged 2 moved as one body. The undoped stacks' and crystalline oxides' values were calculated beforehand in the DFT code, with the same PAW files. A threshold shift is the vacuum step of a blank, which is the same stack with a layer of HfO₂, less this stack's.", "check_against_measurements": "This method missed its check: for six elements, differences between mean shifts were 0.32 V off, where 0.25 was allowed and predicting no change gives 0.44. That supports a large change's direction, and not its size. The other quantities are unchecked. Measured with Sr alone, in other stacks: the most negative of five caps of unknown dose (Kirsch et al., Applied Physics Letters, 2008), whose shifts were 0.25 to 0.6 V in size (Sivasubramani et al., VLSI Symposium 2007).", "limits": "There is no silicon channel, gate metal or fixed charge, and the layer was put at the interface by hand. The potentials have no explicit long-range electrostatics. PET-MAD's energies favour large dipoles more than r²SCAN's do, so it probably exaggerates differences between layers. The slab's free faces can set its gap. The melt's height is fixed by an assumed volume for each oxide, which the added thickness mostly repeats.", "note": "This is one small glass. Its step scatters from glass to glass by 0.6 to 1.2 V, depending on the layer, so only the mean of many is a prediction. A state's shares are as the DFT code divides it among the atoms, and another division would give other shares.", "zero_of_the_shifts": "The blank only adds HfO₂ to HfO₂, which should shift nothing, yet its vacuum step lies 0.26 ± 0.05 V from that of the stack with no layer, for an unknown cause. So the zero of these shifts is unsure by about that much, and those from the blank were mostly more negative than the measured ones.", "threshold_shift_of_all_cells_V": {"mean": -0.908, "standard_error": 0.078, "cells": 128, "mean_from_the_stack_with_no_layer": -0.643}, "r2SCAN": {"vacuum_step_hafnia_less_silica_eV": -0.403, "slab_gap_eV": 3.919, "highest_filled_state_shares": {"Si": 0.0, "O": 0.94, "Hf": 0.04, "Sr": 0.01, "Ta": 0.01}, "lowest_empty_state_shares": {"Si": 0.01, "O": 0.37, "Hf": 0.04, "Sr": 0.03, "Ta": 0.54}, "threshold_shift_V": -1.002, "largest_force_left_eV_per_angstrom": 0.115, "dopants": {"Sr": {"effective_coordination_number": 5.04, "oxygen_bond_angstrom": 2.498, "share_of_its_oxygens_on_Si": 0.4, "share_of_its_oxygens_on_Hf": 0.56}, "Ta": {"effective_coordination_number": 4.69, "oxygen_bond_angstrom": 1.92, "share_of_its_oxygens_on_Si": 0.11, "share_of_its_oxygens_on_Hf": 0.56}}, "Si_O_Si_bridges": 44, "oxygens_on_one_Si": 8, "O_O_bonds": 0}, "structure_from_the_learned_potentials": {"cell_angstrom": [10.5, 10.5, 29.0], "elements": "Si O Si O O Si Si O Si O O O O Si O Si O O O O Si O Si O O Si Si Si O O O O Si O O Si O O O Si O O O Si O Si O O O O O O O Si Si O O O O O O O Si Si Si O Si O O Si O O O Hf O O O Hf Hf O Hf O O O O O O O O O O Hf O O O Hf O O O Hf O O O O O Hf O O O Hf O Hf O Hf Hf O Hf O O O O O Hf Hf O Hf Hf O O O Hf O Hf Hf O O Hf O O O Hf O Hf Hf O O O O Sr Sr O O O Ta Sr Sr O O Ta Sr O O Sr", "tags": "0000110001101111111110100001111010101101010011010100110011100000000011001221112122121221222111111121221122212212212212111222111122122112212221111111111111111111111", "positions_angstrom": [[4.75, 7.036, 8.551], [2.42, 5.132, 5.805], [0.911, 1.338, 6.07], [9.968, 1.146, 5.301], [8.212, 0.6, 11.88], [7.257, 5.572, 9.209], [4.015, 5.354, 6.183], [6.361, 6.863, 8.761], [9.177, 10.267, 5.734], [10.257, 7.992, 9.789], [5.562, 0.789, 11.734], [8.077, 5.046, 7.904], [0.172, 1.524, 12.314], [4.177, 0.651, 10.92], [6.224, 4.513, 9.904], [0.218, 8.041, 11.352], [2.586, 4.169, 10.317], [9.184, 9.49, 17.836], [2.952, 1.631, 11.352], [2.116, 8.878, 9.202], [1.475, 4.718, 9.301], [4.184, 5.686, 7.792], [2.98, 8.434, 10.478], [8.884, 2.545, 8.016], [4.571, 6.675, 5.395], [6.017, 2.934, 6.158], [1.333, 4.062, 6.399], [6.977, 1.423, 11.27], [1.874, 7.789, 11.527], [5.98, 5.497, 12.425], [3.625, 9.663, 11.257], [9.097, 10.41, 7.374], [9.544, 5.34, 11.257], [2.568, 8.235, 5.414], [2.144, 3.794, 12.895], [8.727, 3.839, 7.043], [10.351, 9.511, 11.905], [4.514, 0.811, 9.336], [7.56, 3.459, 5.953], [9.758, 6.762, 16.137], [10.188, 4.301, 6.405], [7.039, 1.296, 9.65], [1.618, 2.688, 5.564], [0.97, 7.788, 8.767], [1.594, 6.301, 8.909], [9.794, 0.558, 11.445], [4.386, 8.223, 7.491], [9.138, 4.476, 12.502], [6.209, 0.022, 7.41], [9.844, 0.726, 9.817], [0.701, 8.116, 7.232], [10.209, 9.089, 5.214], [0.065, 4.666, 10.139], [2.916, 3.249, 11.626], [6.171, 10.5, 5.78], [0.667, 1.459, 7.67], [8.314, 5.944, 10.365], [4.496, 3.604, 11.806], [4.09, 7.332, 10.032], [5.818, 1.536, 5.318], [7.659, 10.104, 5.204], [1.819, 3.884, 7.92], [4.148, 8.184, 5.868], [5.887, 1.155, 8.52], [1.2, 8.951, 5.928], [4.926, 4.071, 5.765], [9.696, 1.158, 8.26], [5.078, 9.391, 5.279], [10.079, 6.748, 12.042], [5.973, 4.207, 11.493], [1.77, 10.483, 5.94], [5.759, 2.565, 7.729], [7.018, 7.818, 20.179], [4.376, 2.52, 23.372], [0.376, 9.523, 21.783], [6.903, 4.226, 20.238], [6.811, 2.864, 17.815], [2.918, 8.11, 18.78], [7.042, 7.77, 22.269], [8.139, 0.478, 15.577], [4.378, 6.018, 23.371], [3.233, 0.77, 23.794], [6.942, 4.393, 15.549], [5.675, 7.768, 23.741], [3.746, 8.049, 16.863], [0.378, 6.022, 21.783], [5.626, 9.522, 21.785], [9.825, 6.54, 17.75], [0.423, 4.269, 23.738], [8.152, 2.52, 21.98], [8.154, 6.02, 21.978], [9.689, 0.968, 16.785], [7.192, 6.01, 18.147], [0.538, 7.555, 15.558], [4.631, 4.529, 19.114], [5.855, 5.902, 19.679], [9.617, 1.093, 19.11], [2.899, 0.076, 16.375], [8.482, 4.27, 23.791], [0.382, 6.026, 19.557], [5.623, 2.521, 21.785], [3.234, 7.771, 23.793], [3.872, 9.919, 19.132], [1.676, 7.59, 20.218], [0.373, 2.519, 21.78], [9.628, 2.519, 23.368], [3.232, 4.27, 23.796], [1.917, 6.459, 17.856], [5.674, 4.269, 23.741], [9.63, 9.519, 23.372], [4.57, 7.513, 19.65], [9.627, 6.019, 23.368], [0.426, 0.771, 23.74], [8.041, 4.299, 17.146], [1.791, 4.27, 22.267], [2.904, 9.521, 21.981], [2.602, 0.781, 18.217], [5.626, 6.019, 21.784], [4.069, 2.074, 18.473], [6.609, 8.88, 17.948], [1.569, 4.366, 20.064], [8.484, 0.772, 23.796], [4.378, 9.52, 23.37], [7.041, 0.77, 22.27], [9.667, 4.346, 19.132], [10.464, 9.787, 19.618], [8.273, 7.752, 18.49], [1.263, 2.317, 17.936], [2.901, 2.521, 21.982], [2.905, 6.019, 21.981], [5.737, 2.676, 19.447], [5.674, 0.772, 23.742], [1.79, 0.769, 22.266], [7.168, 9.355, 16.08], [9.68, 7.833, 19.91], [8.153, 9.52, 21.987], [1.793, 7.77, 22.267], [8.385, 7.642, 15.963], [8.484, 7.767, 23.795], [0.425, 7.771, 23.739], [7.04, 4.27, 22.267], [6.493, 0.77, 20.047], [5.708, 9.447, 19.675], [0.226, 2.712, 19.628], [2.898, 5.478, 15.356], [2.962, 8.197, 14.417], [6.965, 2.938, 11.853], [5.576, 0.133, 16.339], [3.589, 5.921, 12.988], [2.876, 4.153, 17.68], [0.433, 0.988, 15.361], [5.868, 8.554, 14.824], [1.499, 0.802, 20.138], [2.381, 7.129, 15.902], [7.661, 6.028, 13.974], [10.492, 3.26, 14.123], [9.533, 5.322, 15.502], [4.081, 0.36, 13.977], [4.259, 9.687, 15.332], [1.66, 0.061, 13.608], [9.264, 2.848, 16.549], [1.379, 9.481, 18.28], [6.277, 2.132, 15.256]]}, "structure_after_r2SCAN": {"cell_angstrom": [10.5, 10.5, 29.0], "elements": "Si O Si O O Si Si O Si O O O O Si O Si O O O O Si O Si O O Si Si Si O O O O Si O O Si O O O Si O O O Si O Si O O O O O O O Si Si O O O O O O O Si Si Si O Si O O Si O O O Hf O O O Hf Hf O Hf O O O O O O O O O O Hf O O O Hf O O O Hf O O O O O Hf O O O Hf O Hf O Hf Hf O Hf O O O O O Hf Hf O Hf Hf O O O Hf O Hf Hf O O Hf O O O Hf O Hf Hf O O O O Sr Sr O O O Ta Sr Sr O O Ta Sr O O Sr", "tags": "0000110001101111111110100001111010101101010011010100110011100000000011001221112122121221222111111121221122212212212212111222111122122112212221111111111111111111111", "positions_angstrom": [[4.75, 7.036, 8.551], [2.42, 5.132, 5.805], [0.911, 1.338, 6.07], [9.968, 1.146, 5.301], [8.276, 0.555, 11.852], [7.296, 5.596, 9.213], [4.015, 5.354, 6.183], [6.361, 6.863, 8.761], [9.177, 10.267, 5.734], [10.264, 7.987, 9.789], [5.641, 0.746, 11.675], [8.077, 5.046, 7.904], [0.269, 1.478, 12.323], [4.221, 0.673, 10.935], [6.309, 4.523, 9.923], [0.236, 8.031, 11.348], [2.686, 4.21, 10.266], [9.951, 9.749, 17.83], [3.047, 1.711, 11.345], [2.113, 8.887, 9.183], [1.524, 4.73, 9.297], [4.184, 5.686, 7.792], [2.981, 8.461, 10.458], [8.884, 2.545, 8.016], [4.571, 6.675, 5.395], [6.017, 2.934, 6.158], [1.333, 4.062, 6.399], [7.049, 1.381, 11.231], [1.89, 7.803, 11.507], [6.233, 5.446, 12.494], [3.608, 9.7, 11.22], [9.097, 10.41, 7.374], [9.59, 5.331, 11.25], [2.568, 8.235, 5.414], [2.312, 3.936, 12.847], [8.727, 3.839, 7.043], [10.369, 9.49, 11.906], [4.525, 0.819, 9.336], [7.56, 3.459, 5.953], [10.328, 6.992, 15.971], [10.188, 4.301, 6.405], [7.084, 1.265, 9.607], [1.618, 2.688, 5.564], [0.97, 7.788, 8.767], [1.616, 6.311, 8.892], [9.86, 0.548, 11.445], [4.386, 8.223, 7.491], [9.206, 4.45, 12.486], [6.209, 0.022, 7.41], [9.889, 0.733, 9.814], [0.701, 8.116, 7.232], [10.209, 9.089, 5.214], [0.128, 4.665, 10.146], [3.052, 3.328, 11.592], [6.171, 10.5, 5.78], [0.667, 1.459, 7.67], [8.386, 5.968, 10.339], [4.628, 3.674, 11.761], [4.098, 7.353, 10.029], [5.818, 1.536, 5.318], [7.659, 10.104, 5.204], [1.819, 3.884, 7.92], [4.148, 8.184, 5.868], [5.887, 1.155, 8.52], [1.2, 8.951, 5.928], [4.926, 4.071, 5.765], [9.696, 1.158, 8.26], [5.078, 9.391, 5.279], [10.105, 6.743, 12.048], [6.142, 4.193, 11.517], [1.77, 10.483, 5.94], [5.759, 2.565, 7.729], [7.758, 8.12, 20.061], [5.144, 2.789, 23.268], [1.144, 9.792, 21.68], [7.659, 4.505, 20.136], [7.625, 3.109, 17.844], [3.644, 8.374, 18.646], [7.81, 8.039, 22.165], [8.723, 0.646, 15.553], [5.147, 6.287, 23.267], [4.001, 1.039, 23.69], [7.509, 4.741, 15.711], [6.443, 8.037, 23.638], [4.35, 8.201, 16.688], [1.146, 6.291, 21.679], [6.395, 9.791, 21.681], [10.423, 6.723, 17.583], [1.192, 4.538, 23.634], [8.92, 2.789, 21.876], [8.923, 6.289, 21.874], [10.251, 1.166, 16.78], [7.85, 6.324, 18.065], [1.134, 7.752, 15.406], [5.34, 4.743, 19.114], [6.559, 6.159, 19.596], [10.375, 1.356, 19.042], [3.536, 0.2, 16.268], [9.251, 4.539, 23.687], [1.099, 6.287, 19.439], [6.392, 2.79, 21.681], [4.003, 8.04, 23.689], [4.607, 10.17, 18.993], [2.43, 7.855, 20.105], [1.141, 2.788, 21.677], [10.396, 2.788, 23.264], [4.0, 4.54, 23.692], [2.537, 6.681, 17.787], [6.442, 4.538, 23.637], [10.399, 9.788, 23.268], [5.305, 7.782, 19.505], [10.396, 6.288, 23.265], [1.194, 1.04, 23.637], [8.812, 4.617, 17.165], [2.559, 4.539, 22.164], [3.673, 9.79, 21.877], [3.346, 1.034, 18.068], [6.395, 6.288, 21.68], [4.89, 2.292, 18.226], [7.313, 9.239, 17.796], [2.302, 4.63, 19.968], [9.253, 1.041, 23.692], [5.146, 9.789, 23.266], [7.809, 1.039, 22.166], [10.414, 4.579, 18.992], [11.226, 10.024, 19.536], [8.974, 8.048, 18.366], [2.034, 2.595, 17.84], [3.67, 2.79, 21.879], [3.674, 6.288, 21.878], [6.468, 2.936, 19.399], [6.443, 1.041, 23.639], [2.559, 1.038, 22.162], [7.639, 9.539, 15.852], [10.42, 8.041, 19.771], [8.921, 9.789, 21.884], [2.561, 8.039, 22.163], [9.003, 7.942, 15.851], [9.252, 8.036, 23.691], [1.194, 8.04, 23.636], [7.809, 4.539, 22.163], [7.227, 1.025, 19.957], [6.436, 9.718, 19.572], [1.009, 2.962, 19.537], [3.46, 5.557, 15.323], [3.497, 8.179, 14.268], [7.084, 2.89, 11.808], [6.091, 0.325, 15.898], [3.867, 5.971, 12.916], [3.624, 4.387, 17.625], [1.004, 1.122, 15.382], [6.373, 8.633, 14.612], [2.28, 1.078, 20.02], [2.95, 7.221, 15.833], [7.936, 6.246, 13.98], [10.77, 3.33, 14.049], [10.055, 5.564, 15.333], [4.176, 0.272, 13.68], [4.706, 9.776, 15.065], [1.793, -0.066, 13.588], [9.826, 3.056, 16.405], [2.121, 9.737, 18.195], [6.997, 2.46, 15.553]]}, "run_times": ["melt and quench of 2 cells with the learned potential PET-MAD, 64 runs (163 atoms): 2,571 to 5,003 s each on 4 vCPUs (AMD EPYC, Intel Xeon).", "r²SCAN relaxation, 128 runs (163 atoms): 130 to 856 s each on 16 vCPUs (AMD EPYC, Intel Xeon).", "HSE06 single point, 4 runs (163 atoms): 419 to 709 s each on 16 vCPUs (AMD EPYC, Intel Xeon)."]}